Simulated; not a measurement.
{"formula": "Sc2RuSn2", "space_group": "C2/m", "property": "relaxed structure and formation energy", "method": {"name": "r²SCAN", "program": "dft", "known_error": "On alloys and other crystals with few anions or none in our tests, it missed measured formation enthalpies by 0.05 eV per atom and volumes by 1.5% on average. Its competing phases and elements may have used any of our builds. Put on one zero, their energies agreed within 0.13 meV per atom in nine of ten, but about one magnetic run in fifty ended in another state."}, "notes": ["A learned potential took the relaxation's first steps, and DFT finished it. No distortion of lower symmetry was looked for, except any that an order of spins or orbitals brings, so the crystal may be unstable against one.", "The values with spin–orbit coupling rest on a further run, with no atom moved. All the others leave it out.", "The hull is built from a list of measured and predicted phases of these elements, in the same method. Most of those were relaxed by a learned potential and then loosely by DFT, which in a few left the potential's cell as it was.", "In our tests the cohesive energies of 22 transition metals missed by 0.4 eV per atom on average, and a compound carries its elements' errors in proportion.", "The states at the Fermi level are averaged over about 0.1 eV.", "A label such as Sc1 counts that element's sites, in the structure's order.", "The formation energy is relative to hcp Sc (ferromagnetic in r²SCAN, unlike the real metal; the moments lower that metal by about 40 meV per Sc atom), hcp Ru and grey Sn.", "r²SCAN puts grey tin, the reference for Sn, about 0.1 eV per atom too far below white tin, the metal (against the real difference in Mehl et al., arXiv:2010.07168). So a metal's formation energy can be about 0.1 eV too high for each Sn atom, as our fit to measured intermetallics also finds, with a wide scatter. That changes its energy above the hull only where elemental Sn is a competing phase."], "structure": {"cell": {"a": 10.436, "b": 4.283, "c": 10.554, "beta": 114.6}, "sites": [["Sc", "4i", 0.0092, 0, 0.1739], ["Sc", "4i", 0.1796, 0, 0.6339], ["Ru", "4i", 0.284, 0, 0.1793], ["Sn", "4i", 0.3453, 0, 0.9518], ["Sn", "4i", 0.4567, 0, 0.612]], "relaxed_in": "r²SCAN", "before_relaxation": {"source": "a guess, made by putting other elements into a known structure and scaling its cell", "space_group": "C2/m", "cell": {"a": 10.437, "b": 4.237, "c": 10.583, "beta": 114.95}, "sites": [["Sc", "4i", 0.0063, 0, 0.1723], ["Sc", "4i", 0.1836, 0, 0.6313], ["Ru", "4i", 0.2836, 0, 0.1761], ["Sn", "4i", 0.344, 0, 0.9511], ["Sn", "4i", 0.4621, 0, 0.6131]]}}, "values": {"formation_energy_eV_per_atom": -0.576, "energy_above_hull_meV_per_atom": 96, "cohesive_energy_eV_per_atom": 4.75, "band_gap_eV": 0.0, "states_at_fermi_level_per_eV_per_atom": 0.45, "unenhanced_sommerfeld_coefficient_mJ_per_K2_per_mol_of_atoms": 1.06, "density_g_per_cm3": 6.63, "volume_Å3_per_atom": 21.45, "magnetic_order": "none", "formation_energy_with_spin_orbit_eV_per_atom": -0.577, "band_gap_with_spin_orbit_eV": 0.0, "states_at_fermi_level_with_spin_orbit_per_eV_per_atom": 0.45, "dimensions_of_bonding": 3, "is_polar": false, "nearest_neighbours_Å": {"Ru–Sn": 2.6, "Sc–Ru": 2.83}, "neighbours": {"Sc1": "3 Ru (1 at 2.84 and 2 at 3.20 Å), 7 Sn at 3.02 to 3.37 Å and 2 Sc at 3.37 and 3.60 Å", "Sc2": "2 Ru at 2.83 Å, 6 Sn at 2.99 to 3.20 Å and 4 Sc (1 at 3.37, 1 at 3.64 and 2 at 3.71 Å)", "Ru": "4 Sn (2 at 2.60, 1 at 2.69 and 1 at 2.73 Å) and 5 Sc (2 at 2.83, 1 at 2.84 and 2 at 3.20 Å)", "Sn1": "3 Ru (2 at 2.60 and 1 at 2.73 Å), 1 Sn at 2.95 Å and 6 Sc at 3.07 to 3.37 Å [2 more Sn at 3.36 Å]", "Sn2": "1 Ru at 2.69 Å, 1 Sn at 2.86 Å and 7 Sc at 2.99 to 3.20 Å"}, "lowest_mixture_of_other_formulas": [{"formula": "ScRuSn", "space_group": "I4/mmm", "share_of_atoms": 0.6, "formation_energy_eV_per_atom": -0.657, "structure_is_from": "OQMD"}, {"formula": "ScSn", "space_group": "I4_1/amd", "share_of_atoms": 0.4, "formation_energy_eV_per_atom": -0.695, "structure_is_by_analogy": true}], "energy_above_that_mixture_meV_per_atom": 96}, "notes_on_the_results": {"notes": ["Another structure of this formula, one built by analogy in space group C2/m too but with its atoms arranged differently, lies 27 meV per atom above the crystal.", "No lower state came from starting with parallel or opposed spins."]}, "run_times": {"relaxation_and_ground_state": ["The learned potential PET-MAD, first guess at the structure, which DFT may not use (10 atoms): 14 s on 4 vCPUs (AMD EPYC).", "r²SCAN single point, 4 runs (10 atoms): from 12 s (180 k-points, light settings) to 16 s (192 k-points, light settings) on 4 vCPUs (AMD EPYC), summing to 58 s.", "r²SCAN single point, 9 runs: from 10 s (10 atoms, 180 k-points, spin-polarised, light settings) to 26 s (20 atoms, 90 k-points, spin-polarised, light settings) on 16 vCPUs (AMD EPYC), summing to 2.5 min.", "r²SCAN relaxation (10 atoms, 200 k-points, 7 steps): 25 s on 16 vCPUs (AMD EPYC).", "r²SCAN single point with band energies (10 atoms, 240 k-points, bands at 283 k-points): 19 s on 16 vCPUs (AMD EPYC).", "r²SCAN single point with density of states (10 atoms, 98 k-points, 784-point k-mesh for the density of states): 14 s on 16 vCPUs (AMD EPYC).", "r²SCAN+SOC single point with density of states (10 atoms, 98 k-points, 784-point k-mesh for the density of states): 38 s on 16 vCPUs (AMD EPYC).", "Together these used 70 vCPU-minutes."]}}